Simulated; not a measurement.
{"formula": "MnVO4", "space_group": "Pc", "property": "orbital make-up of the electronic states", "method": {"name": "r²SCAN+U (U = 1.7 eV on Mn and 1 eV on V), with Löwdin's projections of the states", "program": "our DFT code", "known_error": "In our tests on eleven compounds of Cr to Ni, VASP's U, which acts on other orbitals than our DFT code's, gave the d states 1 to 9 points more of the valence edge, in one made the lowest empty state another band's, and moved the d states' centre up by up to 0.4 eV and the anion's p down by up to 0.6 in the five where those were compared, while another choice of orbitals often changes a share by 10 to 60% of itself."}, "notes": ["Our DFT code projects the states on free atoms' orbitals, made orthogonal by Löwdin's method, and our own script averages over energy, so counts and shares are approximate.", "A shell's centre is the mean energy of the middle 80% of its filled states, over all its element's atoms, and its marks are the means around their 10% and 90% points. Its count includes its share of the bonds, so a formally empty shell has one too.", "What a shell has below the lowest energy that is counted, as in the 2s bands of N, O and F, is left out, so its count can be short.", "Energies are from the valence-band top, and states are counted down to −12 eV. A shell may have gaps between its marks, so its centre is a mean and needn't be a level. Weight in a distant band can pull a mark far out, and the centre too.", "The U lowers the filled states of the shell that it acts on and raises the empty ones, so these figures depend on its size.", "The shares of the highest filled and the lowest empty state are means over any states that are degenerate with them. Those within 0.3 eV can differ, since a flatter band nearby can outweigh that state.", "The rest of the states lies in shells that aren't named, such as most elements' outer s, or in no orbital, as between the atoms. Most metals' empty p shells aren't projected on, so their neighbours' counts and shares take in part of that weight.", "The remaining notes are on the crystal's structure and ground state.", "In our tests on oxides, the gap in r²SCAN with a U missed measured ones by 0.5 eV on average, and was about as often too wide as too narrow.", "r²SCAN+U can choose the wrong magnetic order, or give one to a crystal that really has none.", "With a U, an order of the d orbitals can distort a crystal far more than it really does."], "caution": "The crystal's structure or ground state is in some doubt; see the notes after the results.", "values": {"filled_shells": {"Mn 3d": {"electrons_per_atom": 4.9, "centre_eV": -3.93, "lower_mark_eV": -6.2, "upper_mark_eV": -1.1}, "V 3d": {"electrons_per_atom": 2.8, "centre_eV": -4.55, "lower_mark_eV": -6.3, "upper_mark_eV": -1.9}, "O 2p": {"electrons_per_atom": 4.9, "centre_eV": -3.77, "lower_mark_eV": -6.1, "upper_mark_eV": -1.5}}, "shares_within_0.3_eV_of_the_valence_band_top_percent": {"O 2p": 50, "Mn 3d": 37, "V 3d": 8, "the rest": 4}, "shares_within_0.3_eV_of_the_conduction_band_bottom_percent": {"V 3d": 41, "Mn 3d": 29, "O 2p": 25, "the rest": 5}, "shares_of_the_highest_filled_state_percent": {"O 2p": 53, "Mn 3d": 37, "V 3d": 6, "the rest": 4}, "shares_of_the_lowest_empty_state_percent": {"V 3d": 39, "Mn 3d": 34, "O 2p": 20, "the rest": 7}, "other_spins_edge_below_the_valence_band_top_eV": 1.25, "other_spins_edge_above_the_conduction_band_bottom_eV": 0.75, "top_and_bottom_have_opposite_spins": false}, "structure": {"cell": {"a": 4.818, "b": 4.45, "c": 5.654, "beta": 93.32}, "sites": [["Mn", "2a", 0, 0.243, 0], ["V", "2a", 0.4967, 0.2454, 0.6546], ["O", "2a", 0.1894, 0.0238, 0.7176], ["O", "2a", 0.3381, 0.4908, 0.971], ["O", "2a", 0.6563, 0.0019, 0.9714], ["O", "2a", 0.8077, 0.4576, 0.7517]], "relaxed_in": "r²SCAN+U (U = 1.7 eV on Mn and 1 eV on V)", "starting_structure": "a calculated one from the Alexandria database"}, "ground_state": {"method": "r²SCAN+U", "program": "our DFT code", "energy_above_hull_meV_per_atom": 43, "magnetic_order": "ferromagnetic"}, "notes_on_the_results": {"notes": ["The remaining notes are on the crystal's structure and ground state.", "The crystal's relaxation began in space group Pnc2 with 12 atoms in the primitive cell, and didn't keep that symmetry.", "Another structure of this formula, one from the Materials Project in space group Imma, lies 38 meV per atom below the crystal.", "The gap depends on the magnetic order: on the k-points of the final runs in r²SCAN+U, an order with opposed spins at +17.0 meV per Mn has a gap about 0.5 eV wider than the given order's.", "The electrons with a U may settle in several states, and this is the lowest that a search found in this cell."]}, "run_times": {"this_property": ["Our DFT code, r²SCAN+U single point with density of states (24 atoms, 120 k-points, 840-point k-mesh for the density of states, spin-polarised): 9.1 min on 16 vCPUs (Intel Xeon)."]}}